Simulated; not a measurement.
{"formula": "PuAmO3", "space_group": "Pnma", "property": "band gap", "method": {"name": "HSE06, without phonons or spin–orbit coupling", "program": "dft"}, "notes": ["HSE06 exaggerates a metal's splitting of the spins, and can make a half-metal of one that really has no such gap, or no moments.", "The calculation keeps the crystal's symmetry, so it could miss a gap that needs orbitals or charges to order, or atoms to pair.", "The remaining notes are on the crystal's structure and ground state.", "Nearly all the compounds of Am from which the hull is built are copies of like elements' compounds, so a missing competing phase is likelier than usual.", "A partly filled 5f shell has several states in r²SCAN, and a calculation can end in one that is up to 0.1 eV per atom above the lowest, with another gap and another ranking of the magnetic orders. In our tests against measurement, r²SCAN bound trivalent americium too weakly, by about 0.8 eV for each Am atom, and tetravalent by 0.4. So it can make americium divalent where it really isn't.", "The ground state's moments on plutonium and americium are the spins alone, without the orbital moments that spin–orbit coupling brings. The real moments on plutonium and americium, and their order, may be quite different, or they may vanish.", "r²SCAN can choose the wrong magnetic order, or give one to a crystal that really has none."], "caution": "Some of these results are doubtful; see the notes after them.", "structure": {"cell": {"a": 6.147, "b": 8.588, "c": 5.876}, "sites": [["Pu", "4a", 0, 0, 0], ["Am", "4c", 0.0506, 0.25, 0.4799], ["O", "4c", 0.4347, 0.25, 0.6337], ["O", "8d", 0.2, 0.573, 0.6972]], "relaxed_in": "r²SCAN", "starting_structure": "a guess, made by putting other elements into another crystal's structure, with its cell estimated from like compounds, by learned potentials and a fit to DFT's volumes"}, "values": {"band_gap_eV": 0.0, "gap_of_one_spin_eV": 5.64}, "ground_state": {"method": "r²SCAN", "program": "dft", "energy_above_hull_meV_per_atom": 42, "band_gap_eV": 0.12, "band_gap_with_spin_orbit_eV": 0.0, "magnetic_order": "ferromagnetic"}, "notes_on_the_results": {"notes": ["HSE06 closes the semilocal gap, though in our runs on magnetic salts it nearly always widened so narrow a gap, so its electrons may have settled in another state.", "The bands touch, cross or nearly do, so any gap is under 0.05 eV.", "The band edges aren't followed once the gap has closed, so how far the bands overlap or have crossed is unknown.", "It is a half-metal in HSE06: the minority spin has a gap of 5.64 eV, with the Fermi level about 3.7 eV above the gap's lower edge.", "In r²SCAN it isn't a half-metal.", "The remaining notes are on the crystal's structure and ground state.", "r²SCAN puts the filled 5f levels of plutonium and americium too high and the empty ones too low, so the real gap may be much wider than r²SCAN's, as it was by 1.5 to 2 eV in our tests of three dioxides."], "on_the_method": {"known_error": "In our tests HSE06 and r²SCAN disagreed on which magnets are half-metals, as on Co₂MnSi and Co₂FeSi, and we have no test of one spin's gap against measurement."}}, "run_times": {"this_property": ["HSE06 single point with band energies, 3 runs (20 atoms, 24 k-points, bands at 8 k-points, spin-polarised): 24 to 39 min each on 16 vCPUs (Intel Xeon), summing to 91 min.", "PBEsol+U single point, 4 runs (20 atoms, 8 k-points, spin-polarised): 36 s to 5.0 min each on 4 vCPUs (Intel Xeon), summing to 8.0 min.", "PBEsol+U search for the lowest filling of the orbitals (20 atoms, 8 k-points, spin-polarised, light settings): 7.8 min on 4 vCPUs (Intel Xeon).", "HSE06 single point with band energies, with its SCF unconverged, 2 runs (20 atoms, 24 k-points, bands at 8 k-points, spin-polarised): 4.2 to 9.0 min each on 16 vCPUs (Intel Xeon).", "Together these used 29 vCPU-hours."]}}